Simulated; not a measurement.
{"material": "amorphous Sb₃₈Se₅₇S₅", "family": "infrared chalcogenide glasses", "design": {"base": "Se", "second": "S", "second_percent": 5, "third": "Sb", "third_percent": 38, "fourth": null, "fourth_percent": 0}, "nominal_atomic_percent": {"S": 5.0, "Sb": 38.0, "Se": 57.0}, "method": "One cell of this glass. A learned potential (a NEP) made a melt of about 100 atoms at 1400 K. The DFT code then cooled it on r²SCAN+rVV10's own forces, from 1200 to 300 K at 14 K/ps under 0.3 GPa, at Γ, with large-core PAW datasets, a cutoff of 300 eV, a smearing of 0.15 eV, steps of 7 fs and a loose convergence of the electrons. It then relaxed the atoms and the volume at 0 K, with its usual datasets. One cell's values scatter about the glass's. The load was chosen to bring six trial glasses near their measured densities when a learned potential cooled them. So fast a quench leaves more disorder than a real glass has, and the composition may really crystallise or unmix. The DFT code calculated the cells in r²SCAN+rVV10 at Γ, without spin. A cell counts as relaxed if no force is over 0.15 eV/Å. A learned potential proposes how the ions follow a strain or a field, and directions in which it slides are pinned. That can leave one cell's modulus a fifth too high. The moduli are Voigt's averages, an upper bound. Neighbours are counted within 0.4 Å of the sum of their covalent radii but not across four-membered rings, and their means are over the atoms. The mean bond length averages each kind of bond's median. The formation energy is from the elements' crystals, in the same build and at the same cutoff but on their own k-meshes, with no correction. The electrons' responses are plain r²SCAN's. ε∞ and the Born charges are by perturbation theory, on a shifted 2×2×2 mesh. The spectrum is the DFT code's, of independent electrons on a 2×2×2 mesh, with the empty bands raised by HSE06's shift. Tauc's line is fitted where α is 100,000 to 400,000 per cm. The index is at 1550 nm, from that spectrum alone. The index leaves out the defects' absorption, below the Tauc gap or under 0.25 eV in r²SCAN. From that cut up to the foot of the range of Tauc's fit, or to 0.2 eV above the cut if that is higher, ε₂ is capped by a curve of Tauc's form, (1 − cut/E)², which is scaled to meet the spectrum there, so that ε₂ falls to zero with no step. That shape is a choice. The cut, and the share of ε₂ that the cap keeps, are the whole glass's. A nearly gapless cell's index can be a fifth from the others'. In plain r²SCAN this cell's gap is 1.27 eV at Γ, but 1.17 eV on the spectrum's mesh, so a gap at Γ overstates its band gap.", "check_against_measurements": "None of these values has been checked against measurements.", "atoms_in_the_cell": {"S": 5, "Sb": 38, "Se": 57}, "density_g_per_cm3": 5.09, "youngs_modulus_gpa": null, "mean_coordination": 2.5, "mean_bond_length_angstrom": 2.603, "formation_energy_ev_per_atom": -0.174, "static_dielectric_constant": 26.794, "refractive_index": 3.178, "tauc_gap_ev": 1.416, "bulk_modulus_gpa": null, "shear_modulus_gpa": null, "electronic_dielectric_constant": 10.151, "hse06_gap_between_levels_at_gamma_ev": 1.639, "failures": [], "structure_relaxed_by_dft": {"cubic_cell_side_angstrom": 14.471, "positions_angstrom": {"S": [[8.868, 9.735, 2.755], [13.034, 8.426, 2.691], [10.893, 3.127, 3.103], [13.693, 9.677, 5.855], [3.661, 12.952, 11.565]], "Sb": [[8.513, 14.183, 5.161], [3.729, 6.452, 2.848], [8.453, 6.265, 14.3], [5.561, 14.47, 11.309], [2.525, 1.573, 5.402], [5.901, 4.757, 11.051], [8.426, 11.41, 0.988], [12.26, 10.234, 12.726], [5.749, 3.071, 3.859], [9.849, 7.909, 11.103], [3.036, 12.879, 9.123], [14.312, 0.395, 7.633], [6.701, 8.633, 2.628], [5.953, 11.767, 6.67], [0.138, 7.741, 4.52], [2.731, 3.842, 0.081], [10.17, 2.27, 13.798], [6.247, 1.459, 0.458], [11.782, 2.324, 5.255], [4.433, 7.253, 13.041], [12.772, 10.609, 8.878], [5.429, 6.12, 7.5], [0.873, 7.989, 13.971], [0.68, 1.152, 13.72], [10.734, 5.597, 3.242], [11.993, 3.833, 8.381], [0.641, 11.756, 0.856], [2.619, 2.225, 9.952], [12.054, 13.985, 2.132], [13.222, 4.504, 12.161], [4.511, 11.579, 0.041], [0.129, 3.355, 2.806], [1.217, 8.398, 9.929], [7.924, 3.879, 5.719], [11.3, 7.594, 7.584], [10.0, 13.287, 8.877], [11.888, 9.979, 4.214], [2.793, 9.743, 6.191]], "Se": [[0.871, 14.134, 9.907], [4.457, 0.661, 8.798], [12.491, 8.116, 11.191], [9.588, 10.028, 12.571], [7.665, 2.71, 13.159], [9.574, 9.116, 8.811], [14.006, 2.096, 11.549], [2.811, 13.188, 1.152], [13.87, 1.179, 4.22], [2.119, 7.469, 7.069], [12.951, 4.592, 6.058], [5.372, 10.937, 2.442], [2.333, 2.15, 2.153], [0.951, 9.906, 12.197], [1.733, 13.656, 6.295], [6.349, 13.489, 13.828], [7.312, 12.717, 10.277], [1.338, 5.958, 2.08], [1.551, 2.84, 7.616], [4.511, 9.433, 11.647], [7.214, 2.949, 9.623], [3.276, 8.566, 0.525], [0.904, 10.751, 8.805], [3.691, 4.722, 9.692], [8.452, 11.747, 6.105], [7.381, 6.375, 5.688], [13.709, 13.433, 13.877], [2.163, 9.196, 3.701], [9.989, 5.46, 8.386], [1.915, 6.289, 12.324], [5.024, 0.887, 5.127], [3.781, 8.52, 9.596], [8.218, 5.698, 2.376], [5.44, 9.309, 5.975], [6.103, 3.381, 7.591], [9.211, 0.83, 7.464], [13.734, 5.218, 9.69], [4.171, 2.283, 12.995], [10.864, 12.116, 0.669], [3.911, 4.579, 4.908], [10.524, 0.004, 12.564], [4.894, 4.932, 0.978], [10.992, 13.7, 4.555], [10.158, 8.292, 5.388], [10.676, 7.584, 0.069], [7.451, 13.329, 2.553], [12.382, 12.741, 7.418], [6.872, 6.688, 9.603], [10.436, 0.897, 10.357], [10.642, 4.019, 11.88], [6.827, 8.356, 14.43], [6.129, 11.03, 9.181], [13.479, 2.707, 0.525], [8.567, 0.827, 1.852], [13.94, 12.375, 3.075], [12.387, 12.106, 10.939], [11.678, 5.572, 0.808]]}}, "notes_on_the_results": {"why_null": "Values of youngs_modulus_gpa, bulk_modulus_gpa and shear_modulus_gpa that aren't known to be sound are left out."}, "run_times": ["melt and quench on a learned NEP in LAMMPS, and an anneal on PET-MAD-S 1.6, of which only 4 hot melts are used here, 6 runs (100 atoms): 806 to 1,089 s each on 4 vCPUs (AMD EPYC).", "r²SCAN+rVV10 dynamics in the DFT code, for one of a quench's four stages, 16 runs (100 atoms): 224 to 285 s each on one H100.", "r²SCAN+rVV10 relaxation, 4 runs (100 atoms): 141 to 199 s each on 8 vCPUs (AMD EPYC).", "r²SCAN optical spectrum and HSE06 levels in the DFT code, 4 runs (100 atoms): 205 to 445 s each on 16 vCPUs (Intel Xeon).", "r²SCAN+rVV10 elastic constants in the DFT code, with the ions' moves proposed by the learned potential PET-MAD-S 1.6, 4 runs (100 atoms): 188 to 621 s each on 16 vCPUs (AMD EPYC, Intel Xeon).", "r²SCAN response to a field in the DFT code, 4 runs (100 atoms): 22 to 25 s each on one H100.", "r²SCAN+rVV10 force constants in the DFT code, along moves proposed by the learned potential PET-MAD-S 1.6, 4 runs (100 atoms): 168 to 239 s each on 16 vCPUs (AMD EPYC, Intel Xeon)."]}